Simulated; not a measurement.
{"formula": "BiOF", "space_group": "Pbcm", "property": "effective masses", "method": {"name": "r²SCAN without spin–orbit coupling or phonons, as the bare bands' conductivity masses, averaged over each edge's carriers at 300 K", "program": "The DFT code and BoltzTraP2 26.3.1"}, "notes": ["A carrier's mass is the harmonic mean over directions.", "The distance to the next band is the least at one k-point, among the states within 0.1 eV of the edge.", "Spin–orbit coupling on its heavy atoms can change the masses markedly.", "Coordinates of k are in the reciprocal axes of the conventional cell.", "The remaining notes are on the crystal's structure and ground state.", "With spin–orbit coupling a gap in r²SCAN is usually too narrow, so it needn't be nearer the real one than the gap without."], "caution": "Some of these results are doubtful; see the notes after them.", "values": {"electron_mass_mₑ": 0.52, "electron_masses_by_direction_mₑ": {"along c": 0.42, "along b": 0.43, "along a": 0.99}, "electron_density_of_states_mass_mₑ": 0.56, "effective_density_of_conduction_states_at_300_K_per_cm3": 1e+19, "conduction_bottom_at": "zone-boundary point k = (0.5, 0, 0)", "distance_to_the_next_conduction_band_eV": 0.88, "hole_mass_mₑ": 3.0, "hole_masses_by_direction_mₑ": {"along a": 1.6, "along b": 5.6, "along c": 5.8}, "hole_density_of_states_mass_mₑ": 5.0, "effective_density_of_valence_states_at_300_K_per_cm3": 2.8e+20, "valence_top_at": "zone-boundary point k = (0.5, 0, 0)", "distance_to_the_next_valence_band_eV": 0.28}, "structure": {"cell": {"a": 6.221, "b": 5.353, "c": 5.312}, "sites": [["Bi", "4d", 0.2064, 0.0156, 0.25], ["O", "4c", 0.9963, 0.25, 0], ["F", "4d", 0.3505, 0.4519, 0.25]], "relaxed_in": "r²SCAN", "starting_structure": "a calculated one from the Alexandria database"}, "ground_state": {"method": "r²SCAN", "program": "dft", "energy_above_hull_meV_per_atom": 0, "magnetic_order": "none"}, "notes_on_the_results": {"notes": ["The remaining notes are on the crystal's structure and ground state.", "The crystal's relaxation began in space group P2_1/c with 12 atoms in the primitive cell, and ended within 0.03 Å of the higher symmetry of space group Pbcm.", "Without spin–orbit coupling, a wide gap in r²SCAN of an oxide of Bi is typically within about 10% of the measured edge of absorption."], "on_the_method": {"known_error": "We have no test on bands as narrow as its holes', whose masses depend strongly on the functional, and whose real carriers often hop as small polarons."}}, "run_times": {"this_property": ["r²SCAN single point with band energies, 2 runs (12 atoms, 54 k-points): 9 s (bands at 1 k-point) and 22 s (bands at 91 k-points) on 4 vCPUs (Intel Xeon).", "r²SCAN single point with band energies, 4 runs (12 atoms, 54 k-points): from 8 s (bands at 259 k-points) to 13 s (bands at 320 k-points) on 16 vCPUs (Intel Xeon), summing to 42 s.", "BoltzTraP2, band interpolation and Boltzmann transport (12 atoms, 5 bands, 597 irreducible k-points): 8 s on 4 vCPUs (AMD EPYC).", "Together these used 14 vCPU-minutes."]}}